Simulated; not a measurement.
{"formula": "MoNi2Rh", "space_group": "I-4m2", "property": "electric field gradients and quadrupole couplings", "method": {"name": "r²SCAN", "program": "our DFT code", "known_error": "In our tests on 74 crystals, 83 quadrupole couplings of various elements lay typically 10% from the measured ones, and within 25% four times in five, though small ones can be far off."}, "notes": ["The gradients are for atoms at rest. Vzz is the tensor's principal value of largest size. A coupling is the size of eQVzz/h, for the isotope's tabulated quadrupole moment Q (Stone, IAEA, INDC(NDS)-0833, 2021). A site's number counts its element's sites in the structure's order."], "caution": "Some of these results are doubtful; see the notes after them.", "structure": {"cell": {"a": 3.649, "c": 7.488}, "sites": [["Mo", "2a", 0, 0, 0], ["Ni", "2b", 0, 0, 0.5], ["Ni", "2c", 0, 0.5, 0.25], ["Rh", "2d", 0, 0.5, 0.75]], "relaxed_in": "r²SCAN", "starting_structure": "a calculated one from the Alexandria database"}, "values": {"sites": {"Mo": {"Vzz_1e21_V_per_m2": -0.09, "asymmetry": 0.0, "Vzz_axis": "along c", "isotope": "95Mo", "quadrupole_coupling_size_MHz": 0.049, "highest_NQR_line_MHz": 0.015}, "Ni1": {"Vzz_1e21_V_per_m2": -4.11, "asymmetry": 0.0, "isotope": "61Ni", "quadrupole_coupling_size_MHz": 16.1, "highest_NQR_line_MHz": 8.05}, "Ni2": {"Vzz_1e21_V_per_m2": -0.16, "asymmetry": 0.0, "isotope": "61Ni", "quadrupole_coupling_size_MHz": 0.645, "highest_NQR_line_MHz": 0.322}, "Rh": {"Vzz_1e21_V_per_m2": -0.05, "asymmetry": 0.0}}}, "ground_state": {"method": "r²SCAN", "program": "our DFT code", "energy_above_hull_meV_per_atom": 25, "magnetic_order": "none"}, "notes_on_the_results": {"notes": ["At Mo, a coarser mesh of k-points changes the gradient by 28%.", "By Löwdin's projections, Mo's d orbitals hold 5.30 electrons, and dxy + dx²−y² − (dxz + dyz)/2 − dz² is +0.11, with z along the axis of Vzz. These counts move charge from anions to cations, so they compare only between sites with like neighbours, and to about 0.03 electron. A positive imbalance makes Vzz more positive, but uneven p orbitals, which aren't counted, often outweigh it.", "The gradient at Ni1 and Ni2 is less sure than the known error says. In our repeats of gradients over 0.3 × 10²¹ V/m² that passed our other checks, our DFT code's and VASP's sizes differed by over a quarter at 17 of 48 sites of Ni and 12 of 44 of Ir, against 4% of all others.", "At Ni1, Ni2 and Rh, a coarser mesh of k-points may change the gradient by up to a quarter, or by 0.04 × 10²¹ V/m² where it is small.", "The remaining notes are on the crystal's structure and ground state.", "The crystal lies 25 meV per atom above another structure of this formula, one built by analogy with a form of MoNi₂Ir, in space group Pnma."]}, "run_times": {"this_property": ["Our DFT code, r²SCAN single point with electric field gradients (4 atoms, 21,296 k-points): 49 s on 16 vCPUs (Intel Xeon).", "Our DFT code, r²SCAN single point with electric field gradients (4 atoms, 8,192 k-points): 99 s on 4 vCPUs (Intel Xeon).", "Our DFT code, r²SCAN single point (4 atoms, 4,500 k-points): 74 s on 4 vCPUs (Intel Xeon).", "Together these used 25 vCPU-minutes."]}}